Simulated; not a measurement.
{"material": "amorphous W₆₃B₃₇", "nominal_atomic_percent": {"B": 37.0, "W": 63.0}, "how_its_cells_were_made": "The learned potential PET-MAD-S 1.6 cooled 6 melts of about 100 atoms (starting temperature 4500 K) at 120 K/ps, with its pressure corrected to DFT's, to 45% of their starting temperature, and then to 300 K in a few ps. VASP, in r²SCAN at one k-point, without spin, then relaxed each glass's atoms and volume at 0 K. So fast a quench leaves more disorder than a real glass has, and the composition may really crystallise or unmix.", "cell": "Number 4 of 6. One cell's values scatter about the glass's.", "atoms_in_the_cell": {"B": 38, "W": 64}, "structure": {"method": "A learned potential's quench, relaxed in r²SCAN by VASP.", "cubic_cell_side_angstrom": 10.806, "positions_angstrom": {"B": [[6.29, 3.52, 8.85], [5.0, 5.6, 3.18], [6.38, 6.19, 5.9], [0.99, 1.94, 4.64], [3.29, 0.2, 10.79], [2.41, 8.42, 1.71], [9.98, 7.02, 1.6], [0.68, 7.22, 4.16], [5.15, 6.14, 10.05], [7.13, 8.87, 0.71], [4.75, 9.34, 7.2], [3.82, 1.86, 9.94], [9.53, 4.03, 0.08], [8.7, 3.8, 4.58], [5.57, 2.13, 9.66], [2.83, 5.47, 0.58], [5.16, 2.47, 5.62], [6.15, 5.58, 0.46], [2.7, 3.12, 9.47], [7.02, 1.73, 2.07], [0.61, 3.39, 5.53], [2.75, 9.6, 9.57], [6.03, 8.16, 1.88], [9.37, 9.2, 4.31], [6.39, 6.35, 2.13], [3.27, 4.97, 6.77], [2.65, 1.23, 6.93], [2.33, 1.95, 3.31], [4.45, 8.77, 2.6], [7.61, 6.04, 7.2], [9.23, 1.39, 7.3], [9.93, 10.61, 0.96], [3.96, 1.13, 5.79], [10.4, 4.95, 1.47], [10.53, 5.06, 8.35], [10.56, 10.5, 4.55], [7.89, 1.17, 6.23], [10.62, 6.63, 5.67]], "W": [[0.51, 9.02, 8.74], [8.76, 0.22, 2.88], [8.48, 7.42, 5.36], [6.1, 10.37, 2.68], [4.72, 0.04, 8.97], [4.32, 2.72, 7.77], [7.36, 9.97, 4.88], [1.21, 4.25, 10.77], [4.51, 3.96, 10.68], [1.88, 1.03, 9.03], [7.34, 2.97, 0.02], [8.89, 9.97, 7.01], [1.24, 10.15, 0.43], [2.59, 9.58, 7.23], [9.88, 5.82, 3.55], [2.0, 7.51, 10.51], [5.99, 3.84, 2.13], [0.42, 0.9, 2.71], [9.77, 0.2, 9.37], [7.14, 3.54, 6.53], [7.3, 5.27, 3.96], [7.1, 9.56, 9.18], [0.14, 8.87, 2.72], [5.86, 0.45, 6.6], [10.49, 1.97, 0.49], [7.05, 2.13, 4.26], [2.41, 2.12, 0.99], [3.24, 4.22, 2.55], [4.88, 4.66, 5.12], [5.71, 7.51, 4.1], [2.82, 2.99, 5.3], [5.53, 5.42, 7.89], [1.72, 5.5, 5.05], [8.23, 5.63, 1.09], [9.61, 1.91, 5.04], [8.3, 4.66, 8.91], [3.88, 7.19, 6.3], [3.13, 5.44, 9.07], [0.73, 3.62, 3.12], [4.29, 6.75, 1.45], [4.31, 7.94, 8.95], [7.73, 0.3, 0.42], [8.94, 3.22, 2.38], [8.16, 7.98, 2.68], [4.52, 9.71, 4.96], [5.1, 1.32, 0.87], [2.71, 8.06, 3.95], [9.34, 8.6, 0.08], [7.14, 6.97, 9.54], [3.1, 10.57, 2.34], [10.34, 6.29, 10.24], [7.37, 1.51, 8.49], [9.43, 7.23, 7.85], [6.56, 8.15, 7.02], [1.47, 3.71, 7.62], [0.41, 8.75, 5.78], [0.45, 0.72, 6.83], [4.91, 9.33, 0.34], [9.81, 4.71, 6.3], [10.11, 2.81, 8.84], [4.56, 1.79, 3.49], [1.32, 6.6, 7.6], [1.4, 6.31, 2.09], [2.13, 0.06, 4.82]]}}, "density": {"method": "The volume that VASP's r²SCAN gave after the learned potential's quench.", "known_error": "Against 31 measured amorphous metals it was 3% high on average, and its root-mean-square error in a change was 9%.", "g_per_cm3": 16.0}, "resistivity": {"method": "Calculated by the Kubo–Greenwood formula, in r²SCAN without spin, by our plane-wave PAW DFT code, at 500 eV on a shifted 3×3×3 mesh. The formula's delta function is broadened to a half-width of 0.1 eV at 1/e of its height. The conductivity is averaged over the axes. The structure is VASP's relaxed one, with no thermal motion, so the temperature enters only by the Fermi function. Spin–orbit coupling, localisation beyond the cell, and a real sample's impurities, voids and surfaces are left out.", "known_error": "It narrowly missed our bar on 93 measured amorphous metals with under 40% of Mn, Fe and Co. It was about 10% low on average, and the root-mean-square error of the logarithm was 26% (32% among films), against 53% for one constant. By a split made afterwards, the 71 that are based on transition metals give 21% against 28%, with 83% of clearly different pairs in the right order, where our bar is 85%. All ten that measure over 300 µΩ cm came out at 0.4 to 0.7 of that. Only one of the 93 held nitrogen, and none was a boride or phosphide of an early transition metal.", "cautions": ["Some of these results are doubtful; see the notes after them."], "at_300_k_microohm_cm": 169.0, "at_other_broadenings_microohm_cm": {"0.05 eV": 191.0, "0.2 eV": 157.0, "0.4 eV": 151.0}, "notes_on_the_results": {"cautions": ["In this cell, the program found no broadening at which the conductivity is level at 300 K.", "Among the checked alloys that were calculated at 100 to 200 µΩ cm, one constant did as well as this method (22%), so a small difference from another such alloy may not be real."]}}, "density_of_states": {"method": "Our sums over the same levels, in r²SCAN without spin, by our plane-wave PAW DFT code, each broadened by exp(−x²/s²) with s = 0.15 eV, and counting both spins.", "known_error": "It wasn't checked against measurements. A measured Sommerfeld coefficient is larger than the bare one, by the electrons' coupling to vibrations and spins.", "at_the_fermi_level_per_ev_and_atom": 0.4}, "run_times": ["r²SCAN ground state and Kubo–Greenwood sums in our DFT code (102 atoms): 128 s on 16 vCPUs (AMD EPYC)."]}